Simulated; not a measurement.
{"material": "amorphous SiO₂/largely crystalline HfO₂ with an oxide layer of La, at 10.9×10¹⁴ cations/cm²", "family": "thinner and thicker dipole layers between amorphous silica and largely crystalline hafnia", "design": {"dopant": "La", "codopant": null, "share": 50, "cations": 12}, "added_cations_1e14_per_cm2": {"La": 10.88}, "method": "Learned potentials made this structure. NEP89 quenched the two films, and PET-MAD relaxed them, and then, with every mass set to 25 u, melted the middle of the stack at 5000 K, held it at 3200 K for 4.5 ps, cooled it to 1400 K in 9 ps and then to 100 K, and relaxed it. r²SCAN at 500 eV (PAW, Γ point, dipole correction) then relaxed it for up to 12 steps, towards 0.12 eV/Å. Atoms tagged 0 stayed where the potentials put them, and those tagged 2 moved as one body. The undoped stacks' and crystalline oxides' values were calculated beforehand in the DFT code, with the same PAW files. A threshold shift is the vacuum step of a blank, which is the same stack with a layer of HfO₂, less this stack's. The blank's layer has as many cations as this one. What HSE06 adds to the blank is taken from a blank with eight. No cell was tested for whether bonds still join the silica to the hafnia.", "check_against_measurements": "At this dose the method failed its check. With La, Al and Y, mean shifts from the blank were 0.37 V off, where predicting no shift gives 0.29, though the three came out in the measured order. From the stack with no layer, which wasn't the check's zero, they were 0.20 V off. The measured values were interpolated or scaled from other doses, and the other elements and quantities are unchecked at this one. Measured with La alone, in other stacks: −55 mV for each 10¹⁴/cm² (Suarez-Segovia et al., IEEE Electron Device Letters), and −0.35 V from a cap of unknown dose (Sato et al., VLSI Symposium 2008).", "limits": "There is no silicon channel, gate metal or fixed charge, and the layer was put at the interface by hand. The potentials have no explicit long-range electrostatics. PET-MAD's energies favour large dipoles more than r²SCAN's do, so it probably exaggerates differences between layers. The slab's free faces can set its gap. The melt's height is fixed by an assumed volume for each oxide, which the added thickness mostly repeats.", "note": "This is one small glass. Its step scatters from glass to glass by 0.6 to 1.2 V, depending on the layer, so only the mean of many is a prediction. A state's shares are as the DFT code divides it among the atoms, and another division would give other shares.", "zero_of_the_shifts": "The blank only adds HfO₂ to HfO₂, which should shift nothing, yet its vacuum step lies 0.41 ± 0.05 V from that of the stack with no layer, for an unknown cause. So the zero of these shifts is unsure by about that much, and those from the blank were mostly more negative than the measured ones.", "threshold_shift_of_all_cells_V": {"mean": -0.911, "standard_error": 0.063, "cells": 128, "mean_from_the_stack_with_no_layer": -0.501}, "r2SCAN": {"vacuum_step_hafnia_less_silica_eV": -0.922, "slab_gap_eV": 3.934, "highest_filled_state_shares": {"Si": 0.02, "O": 0.88, "Hf": 0.0, "La": 0.1}, "lowest_empty_state_shares": {"Si": 0.0, "O": 0.42, "Hf": 0.53, "La": 0.05}, "threshold_shift_V": -1.049, "largest_force_left_eV_per_angstrom": 0.067, "dopants": {"La": {"effective_coordination_number": 5.47, "oxygen_bond_angstrom": 2.409, "share_of_its_oxygens_on_Si": 0.21, "share_of_its_oxygens_on_Hf": 0.71}}, "Si_O_Si_bridges": 44, "oxygens_on_one_Si": 8, "O_O_bonds": 0}, "structure_from_the_learned_potentials": {"cell_angstrom": [10.5, 10.5, 31.0], "elements": "Si O Si O O Si Si O Si O O O O Si O Si O O O O Si O Si O O Si Si Si O O O O Si O O Si O O O Si O O O Si O Si O O O O O O O Si Si O O O O O O O Si Si Si O Si O O Si O O O Hf O O O Hf Hf O Hf O O O O O O O O O O Hf O O O Hf O O O Hf O O O O O Hf O O O Hf O Hf O Hf Hf O Hf O O O O O Hf Hf O Hf Hf O O O Hf O Hf Hf O O Hf O O O Hf O Hf Hf La La La O La O La O O La O La La O O O La O O O O O O La La O O O La O", "tags": "000011000110111111111010000111101010110101001101010011001110000000001100122111212212122122211111112122112221221221221211122211112212211221222111111111111111111111111111111111", "positions_angstrom": [[4.75, 7.036, 8.706], [2.42, 5.132, 5.961], [0.911, 1.338, 6.226], [9.968, 1.146, 5.456], [8.38, 1.318, 12.149], [7.181, 5.536, 9.341], [4.015, 5.354, 6.338], [6.361, 6.863, 8.916], [9.177, 10.267, 5.89], [10.314, 8.1, 10.037], [3.635, 3.958, 18.273], [8.077, 5.046, 8.059], [3.952, 1.69, 14.229], [5.835, 5.353, 13.633], [5.941, 4.699, 10.093], [10.418, 8.287, 11.673], [3.238, 4.522, 10.324], [9.203, 7.344, 12.345], [4.341, 0.554, 9.15], [2.231, 8.919, 9.272], [1.829, 4.69, 9.485], [4.184, 5.686, 7.947], [3.124, 10.212, 9.974], [8.884, 2.545, 8.171], [4.571, 6.675, 5.55], [6.017, 2.934, 6.313], [1.333, 4.062, 6.554], [6.859, 0.938, 11.654], [1.288, 7.81, 12.309], [4.283, 6.891, 10.26], [2.09, 0.715, 10.68], [9.097, 10.41, 7.53], [0.503, 3.738, 12.09], [2.568, 8.235, 5.569], [5.921, 1.973, 12.486], [8.727, 3.839, 7.198], [10.229, 9.904, 12.106], [6.766, 1.236, 10.03], [7.56, 3.459, 6.109], [8.648, 5.819, 12.063], [10.188, 4.301, 6.561], [5.421, 3.923, 14.188], [1.618, 2.688, 5.72], [0.97, 7.788, 8.922], [1.461, 6.249, 9.139], [9.823, 0.903, 11.55], [4.386, 8.223, 7.646], [1.625, 4.188, 13.122], [6.209, 0.022, 7.565], [9.719, 0.815, 9.962], [0.701, 8.116, 7.387], [10.209, 9.089, 5.369], [0.744, 4.056, 10.502], [5.429, 2.27, 14.029], [6.171, 10.5, 5.935], [0.667, 1.459, 7.825], [8.253, 5.788, 10.506], [4.758, 5.61, 12.351], [3.886, 9.57, 11.292], [5.818, 1.536, 5.474], [7.659, 10.104, 5.359], [1.819, 3.884, 8.076], [4.148, 8.184, 6.024], [5.887, 1.155, 8.675], [1.2, 8.951, 6.083], [4.926, 4.071, 5.921], [9.696, 1.158, 8.415], [5.078, 9.391, 5.434], [7.33, 5.609, 13.007], [4.566, 5.312, 10.741], [1.77, 10.483, 6.095], [5.759, 2.565, 7.884], [4.288, 7.585, 21.45], [4.222, 2.479, 25.216], [0.222, 9.482, 23.628], [6.648, 4.246, 22.011], [0.227, 6.663, 15.214], [5.468, 9.274, 21.503], [6.888, 7.729, 24.114], [3.852, 9.985, 20.544], [4.224, 5.977, 25.215], [3.079, 0.729, 25.638], [9.206, 9.752, 19.499], [5.521, 7.727, 25.586], [3.427, 8.752, 14.021], [0.224, 5.981, 23.628], [5.472, 9.481, 23.63], [6.915, 9.431, 15.695], [0.269, 4.228, 25.583], [7.998, 2.479, 23.825], [8.0, 5.979, 23.823], [0.087, 10.0, 18.022], [6.761, 7.696, 21.971], [9.482, 7.701, 21.426], [1.652, 5.822, 19.841], [5.527, 5.983, 21.501], [9.058, 2.411, 20.07], [1.36, 0.818, 21.903], [8.328, 4.229, 25.636], [0.287, 6.046, 21.462], [5.469, 2.48, 23.629], [3.08, 7.73, 25.637], [3.728, 2.205, 20.559], [1.43, 7.77, 21.964], [0.219, 2.478, 23.625], [9.474, 2.478, 25.212], [3.078, 4.23, 25.641], [6.484, 1.867, 15.188], [5.52, 4.228, 25.585], [9.476, 9.478, 25.216], [6.436, 0.745, 21.865], [9.473, 5.978, 25.213], [0.272, 0.73, 25.585], [0.869, 6.304, 17.023], [1.637, 4.229, 24.112], [2.75, 9.48, 23.826], [2.669, 4.024, 19.998], [5.472, 5.978, 23.628], [9.345, 5.301, 20.338], [1.234, 2.534, 19.847], [1.13, 4.149, 21.93], [8.33, 0.731, 25.64], [4.224, 9.479, 25.215], [6.887, 0.729, 24.114], [6.946, 7.575, 17.51], [10.401, 9.423, 21.533], [10.476, 2.341, 21.49], [1.144, 9.613, 19.968], [2.747, 2.48, 23.827], [2.751, 5.978, 23.826], [5.457, 2.691, 21.482], [5.52, 0.731, 25.587], [1.636, 0.728, 24.111], [6.113, 9.486, 17.596], [6.414, 2.325, 19.796], [7.999, 9.479, 23.832], [1.639, 7.729, 24.112], [4.131, 4.517, 21.3], [8.33, 7.726, 25.64], [0.271, 7.73, 25.584], [6.886, 4.229, 24.112], [6.537, 9.476, 19.778], [7.808, 0.773, 20.082], [2.421, 0.768, 20.067], [2.146, 6.381, 13.914], [2.414, 0.336, 12.959], [8.422, 0.643, 15.618], [9.64, 4.607, 12.427], [5.165, 8.383, 12.635], [4.406, 8.227, 17.897], [2.998, 9.348, 16.24], [5.623, 6.518, 14.7], [0.589, 4.299, 17.218], [2.799, 7.918, 19.749], [10.085, 1.382, 17.227], [8.066, 7.314, 19.606], [9.023, 4.044, 18.359], [1.284, 8.275, 17.697], [6.903, 4.29, 17.3], [9.414, 6.45, 17.704], [1.625, 2.29, 16.538], [7.35, 0.697, 17.917], [4.669, 0.289, 17.108], [9.505, 9.279, 16.512], [2.78, 6.344, 16.22], [2.025, 0.516, 18.073], [0.27, 2.078, 12.214], [5.597, 2.412, 17.554], [8.374, 7.434, 15.746], [6.027, 6.067, 19.616], [1.531, 0.464, 15.2], [9.24, 0.598, 21.734], [5.138, 5.995, 17.318], [6.647, 9.921, 12.082]]}, "structure_after_r2SCAN": {"cell_angstrom": [10.5, 10.5, 31.0], "elements": "Si O Si O O Si Si O Si O O O O Si O Si O O O O Si O Si O O Si Si Si O O O O Si O O Si O O O Si O O O Si O Si O O O O O O O Si Si O O O O O O O Si Si Si O Si O O Si O O O Hf O O O Hf Hf O Hf O O O O O O O O O O Hf O O O Hf O O O Hf O O O O O Hf O O O Hf O Hf O Hf Hf O Hf O O O O O Hf Hf O Hf Hf O O O Hf O Hf Hf O O Hf O O O Hf O Hf Hf La La La O La O La O O La O La La O O O La O O O O O O La La O O O La O", "tags": "000011000110111111111010000111101010110101001101010011001110000000001100122111212212122122211111112122112221221221221211122211112212211221222111111111111111111111111111111111", "positions_angstrom": [[4.75, 7.036, 8.706], [2.42, 5.132, 5.961], [0.911, 1.338, 6.226], [9.968, 1.146, 5.456], [8.243, 1.422, 12.139], [7.157, 5.514, 9.311], [4.015, 5.354, 6.338], [6.361, 6.863, 8.916], [9.177, 10.267, 5.89], [10.265, 8.138, 9.98], [3.418, 3.502, 17.737], [8.077, 5.046, 8.059], [3.696, 1.643, 14.216], [5.816, 5.138, 13.474], [5.916, 4.655, 10.022], [10.283, 8.311, 11.616], [3.186, 4.481, 10.299], [9.147, 7.267, 12.285], [4.365, 0.536, 9.132], [2.286, 8.816, 9.242], [1.778, 4.667, 9.478], [4.184, 5.686, 7.947], [3.21, 10.108, 9.942], [8.884, 2.545, 8.171], [4.571, 6.675, 5.55], [6.017, 2.934, 6.313], [1.333, 4.062, 6.554], [6.795, 0.846, 11.573], [1.195, 7.984, 12.249], [4.253, 6.834, 10.23], [2.097, 0.557, 10.6], [9.097, 10.41, 7.53], [0.491, 3.627, 12.01], [2.568, 8.235, 5.569], [5.592, 1.658, 12.296], [8.727, 3.839, 7.198], [9.965, 9.885, 12.089], [6.806, 1.221, 9.98], [7.56, 3.459, 6.109], [8.656, 5.72, 11.995], [10.188, 4.301, 6.561], [5.421, 3.685, 13.953], [1.618, 2.688, 5.72], [0.97, 7.788, 8.922], [1.389, 6.226, 9.175], [9.667, 0.906, 11.546], [4.386, 8.223, 7.646], [1.676, 4.051, 12.959], [6.209, 0.022, 7.565], [9.662, 0.815, 9.96], [0.701, 8.116, 7.387], [10.209, 9.089, 5.369], [0.679, 3.96, 10.423], [5.203, 2.048, 13.847], [6.171, 10.5, 5.935], [0.667, 1.459, 7.825], [8.256, 5.718, 10.454], [4.744, 5.508, 12.262], [4.021, 9.45, 11.215], [5.818, 1.536, 5.474], [7.659, 10.104, 5.359], [1.819, 3.884, 8.076], [4.148, 8.184, 6.024], [5.887, 1.155, 8.675], [1.2, 8.951, 6.083], [4.926, 4.071, 5.921], [9.696, 1.158, 8.415], [5.078, 9.391, 5.434], [7.336, 5.459, 12.922], [4.533, 5.259, 10.658], [1.77, 10.483, 6.095], [5.759, 2.565, 7.884], [4.115, 7.113, 20.98], [4.016, 2.006, 24.73], [0.016, 9.01, 23.142], [6.459, 3.772, 21.538], [0.111, 6.294, 14.84], [5.294, 8.801, 21.02], [6.682, 7.256, 23.627], [3.668, 9.544, 20.133], [4.019, 5.505, 24.729], [2.873, 0.257, 25.152], [9.031, 9.287, 19.053], [5.315, 7.254, 25.1], [3.439, 8.47, 13.832], [0.018, 5.508, 23.142], [5.266, 9.008, 23.143], [6.684, 8.99, 15.13], [0.063, 3.756, 25.096], [7.792, 2.006, 23.338], [7.794, 5.506, 23.336], [-0.119, 9.637, 17.571], [6.584, 7.21, 21.49], [9.319, 7.22, 20.955], [1.468, 5.361, 19.322], [5.34, 5.508, 21.028], [8.922, 1.901, 19.571], [1.185, 0.38, 21.444], [8.122, 3.756, 25.15], [0.11, 5.56, 20.974], [5.263, 2.007, 23.143], [2.874, 7.257, 25.151], [3.616, 1.761, 19.946], [1.25, 7.304, 21.478], [0.013, 2.005, 23.139], [9.268, 2.005, 24.726], [2.872, 3.757, 25.154], [6.294, 1.484, 14.882], [5.314, 3.755, 25.099], [9.27, 9.005, 24.73], [6.248, 0.274, 21.4], [9.267, 5.505, 24.727], [0.066, 0.257, 25.099], [0.713, 5.864, 16.64], [1.431, 3.756, 23.626], [2.544, 9.007, 23.34], [2.496, 3.567, 19.487], [5.266, 5.506, 23.142], [9.196, 4.774, 19.88], [1.073, 2.093, 19.385], [0.974, 3.687, 21.462], [8.124, 0.258, 25.154], [4.018, 9.006, 24.728], [6.681, 0.256, 23.628], [6.827, 7.174, 17.084], [10.201, 8.962, 21.051], [10.299, 1.894, 21.009], [0.959, 9.208, 19.517], [2.541, 2.007, 23.341], [2.545, 5.505, 23.34], [5.28, 2.225, 21.001], [5.314, 0.258, 25.101], [1.43, 0.256, 23.624], [5.978, 9.045, 17.144], [6.303, 1.887, 19.364], [7.793, 9.007, 23.346], [1.433, 7.256, 23.625], [3.944, 4.046, 20.806], [8.124, 7.253, 25.153], [0.065, 7.258, 25.098], [6.68, 3.756, 23.625], [6.372, 9.016, 19.32], [7.64, 0.299, 19.64], [2.253, 0.328, 19.63], [2.097, 6.254, 13.618], [2.314, -0.039, 12.798], [8.269, 0.242, 15.134], [9.662, 4.537, 12.382], [5.374, 8.345, 12.778], [4.285, 7.792, 17.564], [2.808, 8.899, 16.023], [5.633, 6.254, 14.588], [0.476, 3.854, 16.731], [2.582, 7.482, 19.343], [9.879, 1.004, 16.762], [7.909, 6.817, 19.151], [8.864, 3.5, 17.836], [1.035, 7.849, 17.323], [6.747, 3.824, 16.881], [9.252, 5.947, 17.257], [1.58, 1.926, 16.09], [7.188, 0.227, 17.468], [4.514, -0.168, 16.72], [9.307, 8.899, 16.071], [2.645, 6.052, 15.868], [1.85, 0.102, 17.647], [0.193, 2.002, 12.186], [5.386, 1.955, 17.187], [8.262, 6.984, 15.33], [5.867, 5.59, 19.158], [1.333, 0.013, 14.872], [9.055, 0.138, 21.286], [4.996, 5.565, 16.922], [6.85, 9.806, 11.946]]}, "run_times": ["melt and quench of 2 cells with the learned potential PET-MAD, 64 runs (174 atoms): 2,395 to 6,739 s each on 4 vCPUs (AMD EPYC, Intel Xeon).", "r²SCAN relaxation, 128 runs (174 atoms): 139 to 1,175 s each on 16 vCPUs (AMD EPYC, Intel Xeon).", "HSE06 single point, 4 runs (174 atoms): 492 to 1,382 s each on 16 vCPUs (AMD EPYC, Intel Xeon)."]}